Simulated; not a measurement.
{"formula": "K3Mn2USe6", "space_group": "C2/m", "property": "orbital make-up of the electronic states", "method": {"name": "r²SCAN+rVV10, with Löwdin's projections of the states", "program": "our DFT code", "known_error": "In our tests on 61 crystals, our DFT code and VASP agreed within 0.05 eV on a centre and 1 point on a share nine times in ten, but another choice of orbitals often changes a share by 10 to 60% of itself, and typically moves a centre by 0.1 eV, or by 0.3 for an early metal's d and 0.7 for a metal's p."}, "notes": ["Our DFT code projects the states on free atoms' orbitals, made orthogonal by Löwdin's method, and our own script averages over energy, so counts and shares are approximate.", "A shell's centre is the mean energy of the middle 80% of its filled states, over all its element's atoms, and its marks are the means around their 10% and 90% points. Its count includes its share of the bonds, so a formally empty shell has one too.", "Energies are from the valence-band top, and states are counted down to −12 eV, or −17 for K 3p, U 6d and Se 4p. A shell may have gaps between its marks, so its centre is a mean and needn't be a level. Weight in a distant band can pull a mark far out, and the centre too.", "In reality the 5f states of U are much changed by spin–orbit coupling and by correlation, which are left out, so their figures are only a rough guide.", "The shares of the highest filled and the lowest empty state are means over any states that are degenerate with them. Those within 0.3 eV can differ, since a flatter band nearby can outweigh that state.", "The rest of the states lies in shells that aren't named, such as most elements' outer s, or in no orbital, as between the atoms. Most metals' empty p shells aren't projected on, so their neighbours' counts and shares take in part of that weight.", "The d shell of U is wide enough to take in part of the neighbours' states, so its weight in the filled states can be too high.", "These states are calculated without spin–orbit coupling, which would split Se 4p.", "The remaining notes are on the crystal's structure and ground state.", "A partly filled 5f shell has several states in r²SCAN, and a calculation can end in one that is up to 0.1 eV per atom above the lowest, with another gap and another ranking of the magnetic orders.", "The ground state's moments on uranium are the spins alone, without the orbital moments that spin–orbit coupling brings. The real moments on uranium, and their order, may be quite different, or they may vanish.", "r²SCAN puts the filled 5f levels of uranium too high and the empty ones too low, so the real gap may be much wider than r²SCAN's.", "r²SCAN+rVV10 can choose the wrong magnetic order, or give one to a crystal that really has none."], "caution": "The crystal's structure or ground state is in some doubt; see the notes after the results.", "values": {"filled_shells": {"K 3p": {"electrons_per_atom": 6.0, "centre_eV": -14.17, "lower_mark_eV": -14.4, "upper_mark_eV": -13.9}, "Mn 3d": {"electrons_per_atom": 5.3, "centre_eV": -3.13, "lower_mark_eV": -4.0, "upper_mark_eV": -1.3}, "U 6d": {"electrons_per_atom": 2.6, "centre_eV": null, "lower_mark_eV": null, "upper_mark_eV": -2.1}, "U 5f": {"electrons_per_atom": 2.8, "centre_eV": -1.32, "lower_mark_eV": -2.4, "upper_mark_eV": -0.8}, "Se 4p": {"electrons_per_atom": 4.8, "centre_eV": -2.54, "lower_mark_eV": -4.1, "upper_mark_eV": -1.1}}, "shares_within_0.3_eV_of_the_valence_band_top_percent": {"Se 4p": 71, "Mn 3d": 22, "U 5f": 4, "U 6d": 1, "the rest": 3}, "shares_within_0.3_eV_of_the_conduction_band_bottom_percent": {"U 5f": 68, "Se 4p": 24, "Mn 3d": 1, "the rest": 6}, "shares_of_the_highest_filled_state_percent": {"Se 4p": 76, "Mn 3d": 20, "U 5f": 3, "the rest": 1}, "shares_of_the_lowest_empty_state_percent": {"U 5f": 75, "Se 4p": 14, "the rest": 11}, "other_spins_edge_below_the_valence_band_top_eV": 1.05, "other_spins_edge_above_the_conduction_band_bottom_eV": 0.62, "top_and_bottom_have_opposite_spins": false}, "structure": {"cell": {"a": 6.942, "b": 12.024, "c": 7.896, "beta": 107.03}, "sites": [["K", "2a", 0, 0, 0], ["K", "4g", 0, 0.3326, 0], ["Mn", "4h", 0, 0.1665, 0.5], ["U", "2d", 0, 0.5, 0.5], ["Se", "4i", 0.2305, 0, 0.6989], ["Se", "8j", 0.2342, 0.332, 0.6988]], "relaxed_in": "r²SCAN+rVV10", "starting_structure": "a calculated one from the Alexandria database"}, "ground_state": {"method": "r²SCAN+rVV10", "program": "our DFT code", "energy_above_hull_meV_per_atom": 18, "magnetic_order": "ferromagnetic", "kind_of_order_is_decided_in_this_method": false}, "notes_on_the_results": {"notes": ["Part of U 6d lies far down, among the s bands, which pull its lower mark down to −12.6 eV, and can pull its centre too, which comes out at −4.71 eV, so neither is given as a value.", "The highest energy at which K 3p holds most of the states is −14.03 eV, and the next band begins 0.60 eV above that.", "The remaining notes are on the crystal's structure and ground state.", "The magnetic order is undecided, since the lowest states are too close to rank with confidence.", "The gap depends on the order: in r²SCAN+rVV10 and on the same k-points, another state, with opposed spins and no net moment, has a gap that is 0.15 eV wider."]}, "run_times": {"this_property": ["Our DFT code, r²SCAN+rVV10 single point with density of states (12 atoms, 100 k-points, 800-point k-mesh for the density of states, spin-polarised): 2.3 min on 16 vCPUs (Intel Xeon)."]}}